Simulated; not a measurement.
{"material": "amorphous Lu₀.₆Sc₀.₄O₁.₅ on 4H-SiC", "family": "amorphous insulators on GaN and silicon carbide", "design": {"channel": "4H-SiC", "host": "Lu", "guest": "Sc", "share": 0.4, "nitrogen": 0}, "what": "one periodic stack of amorphous Lu₀.₆Sc₀.₄O₁.₅ and 4H-SiC(0001), with two interfaces", "formula": "Lu23Sc15C120H24O69Si120", "method": "Quenched from the melt with the learned potential PET-MAD, and partly relaxed in r²SCAN with the channel's inner planes held. The barriers use this stack's line-up, HSE06 edges for the channel, and dielectric-dependent PBE0 edges for the vibrating glass. The channel is two mirrored halves, whose backs are capped with hydrogen and face each other across a gap.", "check_against_measurements": {"summary": "Barriers for holes were compared with 18 photoemission values from three groups, mostly of simple oxides on GaN. A change of insulator within one group's values was 0.63 eV off, against 1.03 eV for predicting no change, but among the metal oxides alone it was hardly better than predicting no change. Barriers for electrons failed the same check (1.6 eV off, no better than no change), and oxynitrides, the interface's own dipole and the other properties are unchecked.", "properties": {"barrier for holes": {"bar": "missed, with an error in a change of 0.63 eV, where 0.5 was allowed and predicting no change gives 1.03", "least_change_taken_as_resolved": "0.65 eV"}}, "failed": {"barrier for electrons": "an error in a change of 1.63 eV, against a bar of 0.50 and 1.60 for predicting no change"}}, "known_limit": "Against 12 measured cases on GaN and SiC, ten of this method's conduction edges were within about 0.8 eV, as often high as low. MgO's was about 3 eV too low, and that of an oxide of Al and Ti 1.5 eV too high. So a change in the barrier for electrons between insulators was no better than predicting none.", "caveats": ["By our own rule, a cell is partly crystallised if its cations' strongest Bragg peak is over half a perfect crystal's. Glassy ones have 0.15 to 0.4 of it, and some lie between.", "The hybrid's gaps of these glasses can miss those of real films by about 2 eV either way. Silica's is 9.9 eV against a measured 8.9 (Afanas'ev and Stesmans, 2000), and MgO's barriers on GaN are 2.3 eV for holes and 0.1 for electrons, against a measured 1.2 and 2.8 (Supardan and colleagues, 2019)."], "quench_ps": 13.8, "partly_crystallised": false, "strongest_bragg_peak_of_the_cations": 0.307, "barriers_ev": {"electrons": 0.273, "holes": 2.353}, "r2scan_gap_at_one_k_point_ev": 1.96, "largest_force_left_ev_angstrom": 0.492, "structure_from_learned_potential": {"lattice_angstrom": [[9.228, 5.328, 0.0], [-9.228, 5.328, 0.0], [0.0, 0.0, 44.058]], "sites_fractional": [["Si", 0.9987, 0.5011, 0.6229], ["Si", 0.1665, 0.837, 0.6218], ["Si", 0.0005, 0.0031, 0.6221], ["Si", 0.1664, 0.3372, 0.622], ["Si", 0.3291, 0.6669, 0.6224], ["Si", 0.3315, 0.1685, 0.6219], ["Si", 0.5002, 0.5058, 0.6221], ["Si", 0.6697, 0.8374, 0.623], ["Si", 0.5027, 0.0054, 0.6228], ["Si", 0.6661, 0.3372, 0.6207], ["Si", 0.835, 0.6704, 0.6215], ["Si", 0.8345, 0.1668, 0.6228], ["C", 0.1648, 0.6686, 0.6081], ["C", 0.3351, 0.0031, 0.6079], ["C", 0.166, 0.1697, 0.6079], ["C", 0.3327, 0.5026, 0.6078], ["C", 0.5001, 0.8353, 0.6094], ["C", 0.4982, 0.3365, 0.608], ["C", 0.6679, 0.6707, 0.6078], ["C", 0.8338, 0.0017, 0.6079], ["C", 0.669, 0.1698, 0.6081], ["C", 0.834, 0.503, 0.6076], ["C", 0.0005, 0.837, 0.6076], ["C", 0.9989, 0.3343, 0.6082], ["Si", 0.1662, 0.6668, 0.5651], ["Si", 0.3338, 0.0005, 0.565], ["Si", 0.1664, 0.1671, 0.5649], ["Si", 0.3331, 0.5004, 0.5649], ["Si", 0.4999, 0.8336, 0.5655], ["Si", 0.4994, 0.3338, 0.5649], ["Si", 0.6668, 0.6675, 0.5649], ["Si", 0.8333, 0.0001, 0.565], ["Si", 0.6672, 0.167, 0.565], ["Si", 0.8338, 0.5006, 0.5648], ["Si", 1.0, 0.834, 0.5648], ["Si", 0.9996, 0.3333, 0.5652], ["C", 0.1667, 0.5, 0.5507], ["C", 0.3333, 0.8333, 0.5507], ["C", 0.1667, 1.0, 0.5507], ["C", 0.3333, 0.3333, 0.5507], ["C", 0.5, 0.6667, 0.5507], ["C", 0.5, 0.1667, 0.5507], ["C", 0.6667, 0.5, 0.5507], ["C", 0.8333, 0.8333, 0.5507], ["C", 0.6667, 1.0, 0.5507], ["C", 0.8333, 0.3333, 0.5507], ["C", 0.0, 0.6667, 0.5507], ["C", 0.0, 0.1667, 0.5507], ["Si", 0.1667, 0.5, 0.5077], ["Si", 0.3333, 0.8333, 0.5077], ["Si", 0.1667, 1.0, 0.5077], ["Si", 0.3333, 0.3333, 0.5077], ["Si", 0.5, 0.6667, 0.5077], ["Si", 0.5, 0.1667, 0.5077], ["Si", 0.6667, 0.5, 0.5077], ["Si", 0.8333, 0.8333, 0.5077], ["Si", 0.6667, 1.0, 0.5077], ["Si", 0.8333, 0.3333, 0.5077], ["Si", 0.0, 0.6667, 0.5077], ["Si", 0.0, 0.1667, 0.5077], ["C", 0.1667, 0.6667, 0.4934], ["C", 0.3333, 0.0, 0.4934], ["C", 0.1667, 0.1667, 0.4934], ["C", 0.3333, 0.5, 0.4934], ["C", 0.5, 0.8333, 0.4934], ["C", 0.5, 0.3333, 0.4934], ["C", 0.6667, 0.6667, 0.4934], ["C", 0.8333, 0.0, 0.4934], ["C", 0.6667, 0.1667, 0.4934], ["C", 0.8333, 0.5, 0.4934], ["C", 0.0, 0.8333, 0.4934], ["C", 0.0, 0.3333, 0.4934], ["Si", 0.1667, 0.6667, 0.4505], ["Si", 0.3333, 0.0, 0.4505], ["Si", 0.1667, 0.1667, 0.4505], ["Si", 0.3333, 0.5, 0.4505], ["Si", 0.5, 0.8333, 0.4505], ["Si", 0.5, 0.3333, 0.4505], ["Si", 0.6667, 0.6667, 0.4505], ["Si", 0.8333, 0.0, 0.4505], ["Si", 0.6667, 0.1667, 0.4505], ["Si", 0.8333, 0.5, 0.4505], ["Si", 0.0, 0.8333, 0.4505], ["Si", 0.0, 0.3333, 0.4505], ["C", 1.0, 0.5, 0.4364], ["C", 0.1667, 0.8333, 0.4364], ["C", 0.0, 0.0, 0.4364], ["C", 0.1667, 0.3333, 0.4364], ["C", 0.3333, 0.6667, 0.4364], ["C", 0.3333, 0.1667, 0.4364], ["C", 0.5, 0.5, 0.4364], ["C", 0.6667, 0.8333, 0.4364], ["C", 0.5, 1.0, 0.4364], ["C", 0.6667, 0.3333, 0.4364], ["C", 0.8333, 0.6667, 0.4364], ["C", 0.8333, 0.1667, 0.4364], ["Si", 1.0, 0.5, 0.3934], ["Si", 0.1667, 0.8333, 0.3934], ["Si", 0.0, 0.0, 0.3934], ["Si", 0.1667, 0.3333, 0.3934], ["Si", 0.3333, 0.6667, 0.3934], ["Si", 0.3333, 0.1667, 0.3934], ["Si", 0.5, 0.5, 0.3934], ["Si", 0.6667, 0.8333, 0.3934], ["Si", 0.5, 1.0, 0.3934], ["Si", 0.6667, 0.3333, 0.3934], ["Si", 0.8333, 0.6667, 0.3934], ["Si", 0.8333, 0.1667, 0.3934], ["C", 0.1667, 0.6667, 0.3791], ["C", 0.3333, 0.0, 0.3791], ["C", 0.1667, 0.1667, 0.3791], ["C", 0.3333, 0.5, 0.3791], ["C", 0.5, 0.8333, 0.3791], ["C", 0.5, 0.3333, 0.3791], ["C", 0.6667, 0.6667, 0.3791], ["C", 0.8333, 0.0, 0.3791], ["C", 0.6667, 0.1667, 0.3791], ["C", 0.8333, 0.5, 0.3791], ["C", 0.0, 0.8333, 0.3791], ["C", 0.0, 0.3333, 0.3791], ["H", 0.1667, 0.6667, 0.3548], ["H", 0.3333, 0.0, 0.3548], ["H", 0.1667, 0.1667, 0.3548], ["H", 0.3333, 0.5, 0.3548], ["H", 0.5, 0.8333, 0.3548], ["H", 0.5, 0.3333, 0.3548], ["H", 0.6667, 0.6667, 0.3548], ["H", 0.8333, 0.0, 0.3548], ["H", 0.6667, 0.1667, 0.3548], ["H", 0.8333, 0.5, 0.3548], ["H", 0.0, 0.8333, 0.3548], ["H", 0.0, 0.3333, 0.3548], ["Si", 0.0017, 0.501, 0.9997], ["Si", 0.1667, 0.8281, 0.0001], ["Si", 0.9995, 0.9966, 0.9989], ["Si", 0.1669, 0.33, 0.9992], ["Si", 0.3316, 0.6649, 0.0002], ["Si", 0.3334, 0.1663, 0.0005], ["Si", 0.4987, 0.5001, 0.9986], ["Si", 0.6704, 0.8329, 0.9989], ["Si", 0.5032, 0.9997, 0.0], ["Si", 0.6683, 0.3294, 0.9985], ["Si", 0.8331, 0.6633, 0.9997], ["Si", 0.8347, 0.1664, 0.9995], ["C", 0.1671, 0.6647, 0.0151], ["C", 0.3342, 0.9984, 0.0137], ["C", 0.1656, 0.1635, 0.0142], ["C", 0.3328, 0.4982, 0.0139], ["C", 0.5019, 0.8317, 0.0134], ["C", 0.5022, 0.334, 0.0129], ["C", 0.6666, 0.6651, 0.0135], ["C", 0.8344, 0.9993, 0.0137], ["C", 0.6682, 0.1656, 0.0143], ["C", 0.8327, 0.4971, 0.0138], ["C", 0.0002, 0.8309, 0.0136], ["C", 0.0012, 0.3331, 0.0135], ["Si", 0.1666, 0.6662, 0.0574], ["Si", 0.3334, 0.9997, 0.0569], ["Si", 0.1661, 0.1659, 0.057], ["Si", 0.3331, 0.4996, 0.0569], ["Si", 0.5006, 0.8331, 0.0568], ["Si", 0.5008, 0.3339, 0.0566], ["Si", 0.6664, 0.6663, 0.0568], ["Si", 0.8334, 0.9998, 0.0568], ["Si", 0.6671, 0.1667, 0.057], ["Si", 0.833, 0.4993, 0.0568], ["Si", 0.0, 0.833, 0.0568], ["Si", 0.0003, 0.3334, 0.0567], ["C", 0.1667, 0.5, 0.0713], ["C", 0.3333, 0.8333, 0.0713], ["C", 0.1667, 1.0, 0.0713], ["C", 0.3333, 0.3333, 0.0713], ["C", 0.5, 0.6667, 0.0713], ["C", 0.5, 0.1667, 0.0713], ["C", 0.6667, 0.5, 0.0713], ["C", 0.8333, 0.8333, 0.0713], ["C", 0.6667, 1.0, 0.0713], ["C", 0.8333, 0.3333, 0.0713], ["C", 0.0, 0.6667, 0.0713], ["C", 0.0, 0.1667, 0.0713], ["Si", 0.1667, 0.5, 0.1143], ["Si", 0.3333, 0.8333, 0.1143], ["Si", 0.1667, 1.0, 0.1143], ["Si", 0.3333, 0.3333, 0.1143], ["Si", 0.5, 0.6667, 0.1143], ["Si", 0.5, 0.1667, 0.1143], ["Si", 0.6667, 0.5, 0.1143], ["Si", 0.8333, 0.8333, 0.1143], ["Si", 0.6667, 1.0, 0.1143], ["Si", 0.8333, 0.3333, 0.1143], ["Si", 0.0, 0.6667, 0.1143], ["Si", 0.0, 0.1667, 0.1143], ["C", 0.1667, 0.6667, 0.1286], ["C", 0.3333, 0.0, 0.1286], ["C", 0.1667, 0.1667, 0.1286], ["C", 0.3333, 0.5, 0.1286], ["C", 0.5, 0.8333, 0.1286], ["C", 0.5, 0.3333, 0.1286], ["C", 0.6667, 0.6667, 0.1286], ["C", 0.8333, 0.0, 0.1286], ["C", 0.6667, 0.1667, 0.1286], ["C", 0.8333, 0.5, 0.1286], ["C", 0.0, 0.8333, 0.1286], ["C", 0.0, 0.3333, 0.1286], ["Si", 0.1667, 0.6667, 0.1715], ["Si", 0.3333, 0.0, 0.1715], ["Si", 0.1667, 0.1667, 0.1715], ["Si", 0.3333, 0.5, 0.1715], ["Si", 0.5, 0.8333, 0.1715], ["Si", 0.5, 0.3333, 0.1715], ["Si", 0.6667, 0.6667, 0.1715], ["Si", 0.8333, 0.0, 0.1715], ["Si", 0.6667, 0.1667, 0.1715], ["Si", 0.8333, 0.5, 0.1715], ["Si", 0.0, 0.8333, 0.1715], ["Si", 0.0, 0.3333, 0.1715], ["C", 1.0, 0.5, 0.1856], ["C", 0.1667, 0.8333, 0.1856], ["C", 0.0, 0.0, 0.1856], ["C", 0.1667, 0.3333, 0.1856], ["C", 0.3333, 0.6667, 0.1856], ["C", 0.3333, 0.1667, 0.1856], ["C", 0.5, 0.5, 0.1856], ["C", 0.6667, 0.8333, 0.1856], ["C", 0.5, 1.0, 0.1856], ["C", 0.6667, 0.3333, 0.1856], ["C", 0.8333, 0.6667, 0.1856], ["C", 0.8333, 0.1667, 0.1856], ["Si", 1.0, 0.5, 0.2286], ["Si", 0.1667, 0.8333, 0.2286], ["Si", 0.0, 0.0, 0.2286], ["Si", 0.1667, 0.3333, 0.2286], ["Si", 0.3333, 0.6667, 0.2286], ["Si", 0.3333, 0.1667, 0.2286], ["Si", 0.5, 0.5, 0.2286], ["Si", 0.6667, 0.8333, 0.2286], ["Si", 0.5, 1.0, 0.2286], ["Si", 0.6667, 0.3333, 0.2286], ["Si", 0.8333, 0.6667, 0.2286], ["Si", 0.8333, 0.1667, 0.2286], ["C", 0.1667, 0.6667, 0.2429], ["C", 0.3333, 0.0, 0.2429], ["C", 0.1667, 0.1667, 0.2429], ["C", 0.3333, 0.5, 0.2429], ["C", 0.5, 0.8333, 0.2429], ["C", 0.5, 0.3333, 0.2429], ["C", 0.6667, 0.6667, 0.2429], ["C", 0.8333, 0.0, 0.2429], ["C", 0.6667, 0.1667, 0.2429], ["C", 0.8333, 0.5, 0.2429], ["C", 0.0, 0.8333, 0.2429], ["C", 0.0, 0.3333, 0.2429], ["H", 0.1667, 0.6667, 0.2672], ["H", 0.3333, 0.0, 0.2672], ["H", 0.1667, 0.1667, 0.2672], ["H", 0.3333, 0.5, 0.2672], ["H", 0.5, 0.8333, 0.2672], ["H", 0.5, 0.3333, 0.2672], ["H", 0.6667, 0.6667, 0.2672], ["H", 0.8333, 0.0, 0.2672], ["H", 0.6667, 0.1667, 0.2672], ["H", 0.8333, 0.5, 0.2672], ["H", 0.0, 0.8333, 0.2672], ["H", 0.0, 0.3333, 0.2672], ["O", 0.3128, 0.6273, 0.7199], ["O", 0.1728, 0.818, 0.963], ["O", 0.676, 0.3201, 0.961], ["O", 0.333, 0.1684, 0.9631], ["Lu", 0.4937, 0.6895, 0.6894], ["Lu", 0.9746, 0.808, 0.8161], ["O", 0.8307, 0.6596, 0.9623], ["Lu", 0.1962, 0.6985, 0.7503], ["Sc", 0.508, 0.2317, 0.8794], ["O", 0.4668, 0.083, 0.844], ["O", 0.4259, 0.5434, 0.8408], ["Lu", 0.6947, 0.2069, 0.6891], ["O", 0.2974, 0.1282, 0.8998], ["O", 0.653, 0.8511, 0.7239], ["O", 0.3419, 0.68, 0.9018], ["O", 0.8302, 0.1532, 0.6605], ["O", 0.0142, 0.6542, 0.7833], ["O", 0.1931, 0.8351, 0.9039], ["Sc", 0.9797, 0.3083, 0.7499], ["O", 0.6637, 0.344, 0.6579], ["Lu", 0.1446, 0.1153, 0.7549], ["O", 0.4864, 0.5046, 0.961], ["O", 0.154, 0.3223, 0.7215], ["Sc", 0.0551, 0.5176, 0.8131], ["O", 0.6673, 0.4865, 0.7716], ["O", 0.4975, 0.0394, 0.904], ["O", 0.3174, 0.6532, 0.6597], ["O", 0.1718, 0.318, 0.9018], ["O", 0.8132, 0.1223, 0.9012], ["Sc", 0.8384, 0.8077, 0.9311], ["O", 0.4995, 0.6318, 0.7795], ["Lu", 0.3293, 0.9989, 0.937], ["O", 0.9997, 0.0073, 0.7149], ["O", 0.2444, 0.6655, 0.8368], ["Lu", 0.3342, 0.9813, 0.8056], ["O", 0.0011, 0.4956, 0.6598], ["O", 0.1771, 0.8387, 0.7189], ["O", 0.9592, 0.9716, 0.9023], ["O", 0.7428, 0.6744, 0.8302], ["O", 0.0122, 0.4956, 0.7257], ["Lu", 0.3364, 0.0011, 0.6897], ["Sc", 0.3267, 0.479, 0.7511], ["Sc", 0.4303, 0.7098, 0.8155], ["O", 0.1672, 0.3423, 0.6597], ["O", 0.0246, 0.5018, 0.904], ["Sc", 0.1414, 0.4932, 0.6892], ["O", 0.7952, 0.1435, 0.8369], ["O", 0.8327, 0.6647, 0.7225], ["O", 0.6777, 0.8443, 0.6609], ["O", 0.5887, 0.3693, 0.8429], ["O", 0.1647, 0.8468, 0.6586], ["O", 0.1457, 0.9685, 0.7853], ["Lu", 0.5979, 0.0025, 0.7528], ["O", 0.5464, 0.8569, 0.8458], ["O", 0.8382, 0.6728, 0.6589], ["Sc", 0.6739, 0.5863, 0.8737], ["O", 0.8051, 0.1446, 0.7233], ["Sc", 0.1186, 0.9564, 0.8815], ["Lu", 0.4983, 0.681, 0.9337], ["O", 0.6929, 0.3677, 0.7189], ["Lu", 0.6909, 0.2624, 0.8176], ["Lu", 0.9957, 0.1612, 0.9311], ["O", 0.5112, 0.4267, 0.8985], ["Lu", 0.537, 0.481, 0.8103], ["Sc", 0.8243, 0.0004, 0.6935], ["Lu", 0.3694, 0.8649, 0.8711], ["Lu", 0.6727, 0.5102, 0.6875], ["O", 0.3276, 0.6661, 0.9628], ["O", 0.8347, 0.1664, 0.9621], ["Lu", 0.5018, 0.2701, 0.7467], ["O", 0.5096, 0.0069, 0.9627], ["O", 0.1634, 0.8804, 0.843], ["Lu", 0.7584, 0.9473, 0.8679], ["O", 0.0068, 0.516, 0.9627], ["O", 0.5119, 0.0218, 0.6601], ["O", 0.5155, 0.0745, 0.7201], ["O", 0.714, 0.3138, 0.8997], ["O", 0.988, 0.989, 0.9615], ["O", 0.8788, 0.4484, 0.8377], ["O", 0.0792, 0.3618, 0.8402], ["Sc", 0.1741, 0.1902, 0.687], ["O", 0.5331, 0.1425, 0.7805], ["Sc", 0.6737, 0.1468, 0.9316], ["Lu", 0.3379, 0.3204, 0.9299], ["Sc", 0.1715, 0.656, 0.9313], ["Lu", 0.2536, 0.4952, 0.8705], ["Sc", 0.851, 0.5067, 0.752], ["O", 0.5092, 0.5237, 0.6593], ["Lu", 0.899, 0.3292, 0.8744], ["O", 0.8448, 0.6581, 0.9011], ["O", 0.0013, 0.0083, 0.6599], ["O", 0.9906, 0.1574, 0.7765], ["Sc", 0.9801, 0.166, 0.8209], ["O", 0.1728, 0.4943, 0.7756], ["O", 0.3066, 0.1615, 0.7178], ["Lu", 0.9994, 0.8169, 0.6927], ["O", 0.6643, 0.7563, 0.8987], ["O", 0.6771, 0.8274, 0.9611], ["O", 0.1672, 0.3172, 0.9624], ["O", 0.8504, 0.3424, 0.7783], ["Lu", 0.6771, 0.6864, 0.7499], ["O", 0.5224, 0.5382, 0.7199], ["O", 0.3947, 0.8429, 0.7789], ["Lu", 0.836, 0.4961, 0.9313], ["O", 0.3512, 0.3169, 0.7725], ["O", 0.3185, 0.1629, 0.6592], ["O", 0.9553, 0.9848, 0.8397]]}, "structure_after_r2scan": {"lattice_angstrom": [[9.228, 5.328, 0.0], [-9.228, 5.328, 0.0], [0.0, 0.0, 44.058]], "sites_fractional": [["Si", 0.9999, 0.5006, 0.623], ["Si", 0.1678, 0.8362, 0.6219], ["Si", 0.001, 0.0023, 0.6222], ["Si", 0.1675, 0.3366, 0.622], ["Si", 0.3303, 0.6664, 0.6225], ["Si", 0.3324, 0.1678, 0.6219], ["Si", 0.5015, 0.5047, 0.6221], ["Si", 0.6703, 0.8368, 0.6229], ["Si", 0.5035, 0.0047, 0.6227], ["Si", 0.6671, 0.3365, 0.6207], ["Si", 0.8362, 0.6699, 0.6215], ["Si", 0.836, 0.1664, 0.6226], ["C", 0.1659, 0.6681, 0.6082], ["C", 0.3358, 0.0025, 0.608], ["C", 0.1667, 0.1691, 0.608], ["C", 0.334, 0.5021, 0.6079], ["C", 0.5008, 0.8348, 0.6094], ["C", 0.4992, 0.3357, 0.6081], ["C", 0.6689, 0.6701, 0.608], ["C", 0.8346, 0.001, 0.6079], ["C", 0.67, 0.1694, 0.6081], ["C", 0.835, 0.5026, 0.6078], ["C", 0.0016, 0.8365, 0.6078], ["C", 0.0003, 0.3342, 0.6083], ["Si", 0.1664, 0.6667, 0.5652], ["Si", 0.3339, 0.0003, 0.5651], ["Si", 0.1664, 0.167, 0.565], ["Si", 0.3333, 0.5002, 0.565], ["Si", 0.5, 0.8334, 0.5655], ["Si", 0.4994, 0.3337, 0.565], ["Si", 0.667, 0.6674, 0.565], ["Si", 0.8335, 0.9999, 0.565], ["Si", 0.6674, 0.167, 0.565], ["Si", 0.834, 0.5005, 0.5649], ["Si", 0.0001, 0.8339, 0.5649], ["Si", 0.9998, 0.3333, 0.5652], ["C", 0.1667, 0.5, 0.5507], ["C", 0.3333, 0.8333, 0.5507], ["C", 0.1667, 1.0, 0.5507], ["C", 0.3333, 0.3333, 0.5507], ["C", 0.5, 0.6667, 0.5507], ["C", 0.5, 0.1667, 0.5507], ["C", 0.6667, 0.5, 0.5507], ["C", 0.8333, 0.8333, 0.5507], ["C", 0.6667, 1.0, 0.5507], ["C", 0.8333, 0.3333, 0.5507], ["C", 0.0, 0.6667, 0.5507], ["C", 0.0, 0.1667, 0.5507], ["Si", 0.1667, 0.5, 0.5077], ["Si", 0.3333, 0.8333, 0.5077], ["Si", 0.1667, 1.0, 0.5077], ["Si", 0.3333, 0.3333, 0.5077], ["Si", 0.5, 0.6667, 0.5077], ["Si", 0.5, 0.1667, 0.5077], ["Si", 0.6667, 0.5, 0.5077], ["Si", 0.8333, 0.8333, 0.5077], ["Si", 0.6667, 1.0, 0.5077], ["Si", 0.8333, 0.3333, 0.5077], ["Si", 0.0, 0.6667, 0.5077], ["Si", 0.0, 0.1667, 0.5077], ["C", 0.1667, 0.6667, 0.4934], ["C", 0.3333, 0.0, 0.4934], ["C", 0.1667, 0.1667, 0.4934], ["C", 0.3333, 0.5, 0.4934], ["C", 0.5, 0.8333, 0.4934], ["C", 0.5, 0.3333, 0.4934], ["C", 0.6667, 0.6667, 0.4934], ["C", 0.8333, 0.0, 0.4934], ["C", 0.6667, 0.1667, 0.4934], ["C", 0.8333, 0.5, 0.4934], ["C", 0.0, 0.8333, 0.4934], ["C", 0.0, 0.3333, 0.4934], ["Si", 0.1667, 0.6667, 0.4505], ["Si", 0.3333, 0.0, 0.4505], ["Si", 0.1667, 0.1667, 0.4505], ["Si", 0.3333, 0.5, 0.4505], ["Si", 0.5, 0.8333, 0.4505], ["Si", 0.5, 0.3333, 0.4505], ["Si", 0.6667, 0.6667, 0.4505], ["Si", 0.8333, 0.0, 0.4505], ["Si", 0.6667, 0.1667, 0.4505], ["Si", 0.8333, 0.5, 0.4505], ["Si", 0.0, 0.8333, 0.4505], ["Si", 0.0, 0.3333, 0.4505], ["C", 1.0, 0.5, 0.4364], ["C", 0.1667, 0.8333, 0.4364], ["C", 0.0, 0.0, 0.4364], ["C", 0.1667, 0.3333, 0.4364], ["C", 0.3333, 0.6667, 0.4364], ["C", 0.3333, 0.1667, 0.4364], ["C", 0.5, 0.5, 0.4364], ["C", 0.6667, 0.8333, 0.4364], ["C", 0.5, 1.0, 0.4364], ["C", 0.6667, 0.3333, 0.4364], ["C", 0.8333, 0.6667, 0.4364], ["C", 0.8333, 0.1667, 0.4364], ["Si", 1.0, 0.5, 0.3934], ["Si", 0.1667, 0.8333, 0.3934], ["Si", 0.0, 0.0, 0.3934], ["Si", 0.1667, 0.3333, 0.3934], ["Si", 0.3333, 0.6667, 0.3934], ["Si", 0.3333, 0.1667, 0.3934], ["Si", 0.5, 0.5, 0.3934], ["Si", 0.6667, 0.8333, 0.3934], ["Si", 0.5, 1.0, 0.3934], ["Si", 0.6667, 0.3333, 0.3934], ["Si", 0.8333, 0.6667, 0.3934], ["Si", 0.8333, 0.1667, 0.3934], ["C", 0.1667, 0.6667, 0.3791], ["C", 0.3333, 0.0, 0.3791], ["C", 0.1667, 0.1667, 0.3791], ["C", 0.3333, 0.5, 0.3791], ["C", 0.5, 0.8333, 0.3791], ["C", 0.5, 0.3333, 0.3791], ["C", 0.6667, 0.6667, 0.3791], ["C", 0.8333, 0.0, 0.3791], ["C", 0.6667, 0.1667, 0.3791], ["C", 0.8333, 0.5, 0.3791], ["C", 0.0, 0.8333, 0.3791], ["C", 0.0, 0.3333, 0.3791], ["H", 0.1667, 0.6667, 0.3548], ["H", 0.3333, 0.0, 0.3548], ["H", 0.1667, 0.1667, 0.3548], ["H", 0.3333, 0.5, 0.3548], ["H", 0.5, 0.8333, 0.3548], ["H", 0.5, 0.3333, 0.3548], ["H", 0.6667, 0.6667, 0.3548], ["H", 0.8333, 0.0, 0.3548], ["H", 0.6667, 0.1667, 0.3548], ["H", 0.8333, 0.5, 0.3548], ["H", 0.0, 0.8333, 0.3548], ["H", 0.0, 0.3333, 0.3548], ["Si", 0.0004, 0.4999, 0.0001], ["Si", 0.1659, 0.8272, 0.0004], ["Si", 0.9975, 0.9944, 0.9995], ["Si", 0.1649, 0.3282, 0.9997], ["Si", 0.3305, 0.6628, 0.0], ["Si", 0.3318, 0.1649, 0.0006], ["Si", 0.4971, 0.4974, 0.999], ["Si", 0.6681, 0.8299, 0.9988], ["Si", 0.5013, 0.9979, 0.0002], ["Si", 0.6664, 0.3277, 0.9989], ["Si", 0.8321, 0.6623, 0.0001], ["Si", 0.8323, 0.1642, 0.0001], ["C", 0.1666, 0.6636, 0.015], ["C", 0.333, 0.9976, 0.0139], ["C", 0.1643, 0.162, 0.0143], ["C", 0.3312, 0.4965, 0.0139], ["C", 0.5004, 0.8301, 0.0132], ["C", 0.5006, 0.3319, 0.0132], ["C", 0.6653, 0.6633, 0.0136], ["C", 0.8322, 0.9971, 0.0138], ["C", 0.6664, 0.1638, 0.0144], ["C", 0.8313, 0.4958, 0.0139], ["C", 0.9995, 0.8294, 0.0139], ["C", 0.9995, 0.3315, 0.0136], ["Si", 0.1666, 0.6659, 0.0574], ["Si", 0.3331, 0.9995, 0.057], ["Si", 0.1659, 0.1656, 0.057], ["Si", 0.3327, 0.4993, 0.0568], ["Si", 0.5003, 0.8327, 0.0567], ["Si", 0.5005, 0.3335, 0.0566], ["Si", 0.6661, 0.666, 0.0567], ["Si", 0.8328, 0.9993, 0.0568], ["Si", 0.6667, 0.1664, 0.0571], ["Si", 0.8326, 0.499, 0.0569], ["Si", 0.9999, 0.8327, 0.0569], ["Si", 1.0, 0.3331, 0.0568], ["C", 0.1667, 0.5, 0.0713], ["C", 0.3333, 0.8333, 0.0713], ["C", 0.1667, 1.0, 0.0713], ["C", 0.3333, 0.3333, 0.0713], ["C", 0.5, 0.6667, 0.0713], ["C", 0.5, 0.1667, 0.0713], ["C", 0.6667, 0.5, 0.0713], ["C", 0.8333, 0.8333, 0.0713], ["C", 0.6667, 1.0, 0.0713], ["C", 0.8333, 0.3333, 0.0713], ["C", 0.0, 0.6667, 0.0713], ["C", 0.0, 0.1667, 0.0713], ["Si", 0.1667, 0.5, 0.1143], ["Si", 0.3333, 0.8333, 0.1143], ["Si", 0.1667, 1.0, 0.1143], ["Si", 0.3333, 0.3333, 0.1143], ["Si", 0.5, 0.6667, 0.1143], ["Si", 0.5, 0.1667, 0.1143], ["Si", 0.6667, 0.5, 0.1143], ["Si", 0.8333, 0.8333, 0.1143], ["Si", 0.6667, 1.0, 0.1143], ["Si", 0.8333, 0.3333, 0.1143], ["Si", 0.0, 0.6667, 0.1143], ["Si", 0.0, 0.1667, 0.1143], ["C", 0.1667, 0.6667, 0.1286], ["C", 0.3333, 0.0, 0.1286], ["C", 0.1667, 0.1667, 0.1286], ["C", 0.3333, 0.5, 0.1286], ["C", 0.5, 0.8333, 0.1286], ["C", 0.5, 0.3333, 0.1286], ["C", 0.6667, 0.6667, 0.1286], ["C", 0.8333, 0.0, 0.1286], ["C", 0.6667, 0.1667, 0.1286], ["C", 0.8333, 0.5, 0.1286], ["C", 0.0, 0.8333, 0.1286], ["C", 0.0, 0.3333, 0.1286], ["Si", 0.1667, 0.6667, 0.1715], ["Si", 0.3333, 0.0, 0.1715], ["Si", 0.1667, 0.1667, 0.1715], ["Si", 0.3333, 0.5, 0.1715], ["Si", 0.5, 0.8333, 0.1715], ["Si", 0.5, 0.3333, 0.1715], ["Si", 0.6667, 0.6667, 0.1715], ["Si", 0.8333, 0.0, 0.1715], ["Si", 0.6667, 0.1667, 0.1715], ["Si", 0.8333, 0.5, 0.1715], ["Si", 0.0, 0.8333, 0.1715], ["Si", 0.0, 0.3333, 0.1715], ["C", 1.0, 0.5, 0.1856], ["C", 0.1667, 0.8333, 0.1856], ["C", 0.0, 0.0, 0.1856], ["C", 0.1667, 0.3333, 0.1856], ["C", 0.3333, 0.6667, 0.1856], ["C", 0.3333, 0.1667, 0.1856], ["C", 0.5, 0.5, 0.1856], ["C", 0.6667, 0.8333, 0.1856], ["C", 0.5, 1.0, 0.1856], ["C", 0.6667, 0.3333, 0.1856], ["C", 0.8333, 0.6667, 0.1856], ["C", 0.8333, 0.1667, 0.1856], ["Si", 1.0, 0.5, 0.2286], ["Si", 0.1667, 0.8333, 0.2286], ["Si", 0.0, 0.0, 0.2286], ["Si", 0.1667, 0.3333, 0.2286], ["Si", 0.3333, 0.6667, 0.2286], ["Si", 0.3333, 0.1667, 0.2286], ["Si", 0.5, 0.5, 0.2286], ["Si", 0.6667, 0.8333, 0.2286], ["Si", 0.5, 1.0, 0.2286], ["Si", 0.6667, 0.3333, 0.2286], ["Si", 0.8333, 0.6667, 0.2286], ["Si", 0.8333, 0.1667, 0.2286], ["C", 0.1667, 0.6667, 0.2429], ["C", 0.3333, 0.0, 0.2429], ["C", 0.1667, 0.1667, 0.2429], ["C", 0.3333, 0.5, 0.2429], ["C", 0.5, 0.8333, 0.2429], ["C", 0.5, 0.3333, 0.2429], ["C", 0.6667, 0.6667, 0.2429], ["C", 0.8333, 0.0, 0.2429], ["C", 0.6667, 0.1667, 0.2429], ["C", 0.8333, 0.5, 0.2429], ["C", 0.0, 0.8333, 0.2429], ["C", 0.0, 0.3333, 0.2429], ["H", 0.1667, 0.6667, 0.2672], ["H", 0.3333, 0.0, 0.2672], ["H", 0.1667, 0.1667, 0.2672], ["H", 0.3333, 0.5, 0.2672], ["H", 0.5, 0.8333, 0.2672], ["H", 0.5, 0.3333, 0.2672], ["H", 0.6667, 0.6667, 0.2672], ["H", 0.8333, 0.0, 0.2672], ["H", 0.6667, 0.1667, 0.2672], ["H", 0.8333, 0.5, 0.2672], ["H", 0.0, 0.8333, 0.2672], ["H", 0.0, 0.3333, 0.2672], ["O", 0.3188, 0.6249, 0.72], ["O", 0.1741, 0.819, 0.9632], ["O", 0.6733, 0.3169, 0.9613], ["O", 0.3307, 0.1671, 0.9631], ["Lu", 0.4973, 0.6848, 0.6888], ["Lu", 0.984, 0.8027, 0.8168], ["O", 0.8314, 0.6593, 0.9628], ["Lu", 0.2027, 0.6968, 0.75], ["Sc", 0.511, 0.2095, 0.8779], ["O", 0.4776, 0.0764, 0.8427], ["O", 0.4427, 0.5477, 0.8397], ["Lu", 0.6974, 0.2033, 0.6882], ["O", 0.3101, 0.1413, 0.8987], ["O", 0.6584, 0.8497, 0.7237], ["O", 0.3331, 0.6756, 0.9016], ["O", 0.8341, 0.1531, 0.6603], ["O", 0.0239, 0.6531, 0.7838], ["O", 0.1878, 0.8401, 0.9036], ["Sc", 0.9856, 0.3051, 0.7497], ["O", 0.6657, 0.3418, 0.6579], ["Lu", 0.1512, 0.1141, 0.7548], ["O", 0.4839, 0.4975, 0.9615], ["O", 0.1599, 0.3197, 0.7219], ["Sc", 0.0646, 0.5121, 0.8132], ["O", 0.6755, 0.485, 0.7711], ["O", 0.4939, 0.0294, 0.9036], ["O", 0.3206, 0.6531, 0.6599], ["O", 0.1516, 0.3085, 0.902], ["O", 0.8123, 0.1218, 0.9016], ["Sc", 0.8335, 0.8047, 0.9318], ["O", 0.5073, 0.6313, 0.7791], ["Lu", 0.3275, 0.9987, 0.937], ["O", 0.0041, 0.0059, 0.7153], ["O", 0.2515, 0.6603, 0.8365], ["Lu", 0.342, 0.9815, 0.8044], ["O", 0.0023, 0.4945, 0.66], ["O", 0.182, 0.8379, 0.7192], ["O", 0.9637, 0.9685, 0.9032], ["O", 0.7493, 0.6764, 0.8296], ["O", 0.0195, 0.4943, 0.7259], ["Lu", 0.3398, 0.0015, 0.6895], ["Sc", 0.3335, 0.4777, 0.7511], ["Sc", 0.4384, 0.7094, 0.8154], ["O", 0.1678, 0.3401, 0.6599], ["O", 0.0146, 0.5085, 0.9052], ["Sc", 0.1451, 0.4924, 0.6885], ["O", 0.8058, 0.1425, 0.8363], ["O", 0.8402, 0.6631, 0.7224], ["O", 0.6779, 0.8434, 0.6609], ["O", 0.5851, 0.363, 0.844], ["O", 0.1681, 0.8457, 0.6588], ["O", 0.1483, 0.967, 0.7859], ["Lu", 0.6037, 0.0011, 0.7519], ["O", 0.5495, 0.8541, 0.8462], ["O", 0.8407, 0.673, 0.659], ["Sc", 0.6534, 0.5964, 0.8734], ["O", 0.8106, 0.1431, 0.723], ["Sc", 0.1246, 0.9682, 0.8806], ["Lu", 0.4938, 0.6706, 0.9324], ["O", 0.7013, 0.3659, 0.7186], ["Lu", 0.7021, 0.2607, 0.8179], ["Lu", 0.9875, 0.1527, 0.9325], ["O", 0.4652, 0.4823, 0.8991], ["Lu", 0.5469, 0.4784, 0.8095], ["Sc", 0.8288, 0.9989, 0.6928], ["Lu", 0.358, 0.8512, 0.8705], ["Lu", 0.6782, 0.5085, 0.6871], ["O", 0.3265, 0.6622, 0.9625], ["O", 0.8295, 0.1626, 0.9626], ["Lu", 0.5099, 0.2712, 0.7463], ["O", 0.5056, 0.0055, 0.9628], ["O", 0.1764, 0.8815, 0.8432], ["Lu", 0.7645, 0.9538, 0.8679], ["O", 0.0044, 0.5152, 0.9631], ["O", 0.5135, 0.0207, 0.6601], ["O", 0.5192, 0.0716, 0.7199], ["O", 0.7091, 0.3077, 0.9], ["O", 0.9853, 0.9852, 0.9623], ["O", 0.8872, 0.4432, 0.8381], ["O", 0.0918, 0.3608, 0.8413], ["Sc", 0.1774, 0.1893, 0.687], ["O", 0.542, 0.1447, 0.7802], ["Sc", 0.67, 0.1421, 0.9323], ["Lu", 0.3269, 0.3195, 0.9308], ["Sc", 0.1679, 0.6555, 0.9324], ["Lu", 0.2757, 0.4898, 0.872], ["Sc", 0.8592, 0.5058, 0.7518], ["O", 0.5114, 0.5203, 0.6595], ["Lu", 0.9135, 0.3335, 0.8763], ["O", 0.8108, 0.64, 0.9024], ["O", 0.0019, 0.0065, 0.6602], ["O", 0.9988, 0.1569, 0.7771], ["Sc", 0.9932, 0.1661, 0.8216], ["O", 0.1796, 0.4913, 0.7756], ["O", 0.3122, 0.1616, 0.7179], ["Lu", 0.0036, 0.8162, 0.6926], ["O", 0.6669, 0.7732, 0.8986], ["O", 0.6725, 0.8207, 0.961], ["O", 0.1623, 0.313, 0.9626], ["O", 0.8586, 0.3419, 0.7785], ["Lu", 0.6836, 0.6857, 0.7494], ["O", 0.5287, 0.5349, 0.72], ["O", 0.4002, 0.8424, 0.7784], ["Lu", 0.8298, 0.4927, 0.932], ["O", 0.3581, 0.3145, 0.7729], ["O", 0.3202, 0.1614, 0.6593], ["O", 0.9719, 0.9867, 0.8415]]}, "definitions": "The barrier for holes is the channel's valence edge less the insulator's, and that for electrons is the insulator's conduction edge less the channel's. By our own rule, the glass's valence edge passes over one filled level for every 20 anions, which in oxides usually puts it 0.2 to 0.7 eV under the highest, and with nitrogen can put it further. Its conduction edge passes over up to as many empty levels that are spread over fewer than ten atoms.", "run_times": ["r²SCAN and HSE06 on the channel's crystal (8 atoms): 8 s on 16 vCPUs (Intel Xeon).", "melt, quench and vibrations of the glass with PET-MAD, 6 runs (100 atoms): 1,513 to 2,542 s each on 4 vCPUs (AMD EPYC).", "r²SCAN relaxation of the glass in the DFT code, 6 runs (100 atoms): 186 to 622 s each on 16 vCPUs (AMD EPYC, Intel Xeon).", "levels of the glass in the DFT code, once with HSE06 and twice with dielectric-dependent PBE0, 6 runs (100 atoms): 403 to 623 s each on 16 vCPUs (AMD EPYC).", "melt and quench of the insulator on the channel with PET-MAD, 10 runs (275 atoms): 1,389 to 2,913 s each on 16 vCPUs (AMD EPYC).", "r²SCAN relaxation of the stack in the DFT code, 10 runs (371 atoms): 199 to 428 s each on 16 vCPUs (AMD EPYC, Intel Xeon)."]}